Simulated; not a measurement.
{"formula": "Cu2WO4", "space_group": "P-1", "property": "orbital make-up of the electronic states", "method": {"name": "r²SCAN, with Löwdin's projections of the states", "program": "our DFT code", "known_error": "In our tests on 61 crystals, our DFT code and VASP agreed within 0.05 eV on a centre and 1 point on a share nine times in ten, but another choice of orbitals often changes a share by 10 to 60% of itself, and typically moves a centre by 0.1 eV, or by 0.3 for an early metal's d and 0.7 for a metal's p."}, "notes": ["Our DFT code projects the states on free atoms' orbitals, made orthogonal by Löwdin's method, and our own script averages over energy, so counts and shares are approximate.", "A shell's centre is the mean energy of the middle 80% of its filled states, over all its element's atoms, and its marks are the means around their 10% and 90% points. Its count includes its share of the bonds, so a formally empty shell has one too.", "What a shell has below the lowest energy that is counted, as in the 2s bands of N, O and F, is left out, so its count can be short.", "Energies are from the valence-band top, and states are counted down to −12 eV. A shell may have gaps between its marks, so its centre is a mean and needn't be a level. Weight in a distant band can pull a mark far out, and the centre too.", "The shares of the highest filled and the lowest empty state are means over any states that are degenerate with them. Those within 0.3 eV can differ, since a flatter band nearby can outweigh that state.", "The rest of the states lies in shells that aren't named, such as most elements' outer s, or in no orbital, as between the atoms. Most metals' empty p shells aren't projected on, so their neighbours' counts and shares take in part of that weight.", "These states are calculated without spin–orbit coupling, which would split W 5d.", "The remaining notes are on the crystal's structure and ground state.", "r²SCAN binds monovalent Cu in oxides too weakly against divalent Cu and the metal, by about 0.1 eV for each Cu atom in our test against measurement. So it makes Cu₂O unstable against CuO and Cu, though the real one is stable.", "r²SCAN puts Cu's and Ag's filled d levels too high, so such a compound's gap is typically 0.8 to 1.5 eV too narrow, and can close."], "caution": "The crystal's structure or ground state is in some doubt; see the notes after the results.", "values": {"filled_shells": {"Cu 3d": {"electrons_per_atom": 9.6, "centre_eV": -1.56, "lower_mark_eV": -3.6, "upper_mark_eV": -0.7}, "W 5d": {"electrons_per_atom": 3.2, "centre_eV": -6.35, "lower_mark_eV": -8.0, "upper_mark_eV": -2.3}, "O 2p": {"electrons_per_atom": 4.9, "centre_eV": -5.28, "lower_mark_eV": -7.7, "upper_mark_eV": -2.8}}, "shares_within_0.3_eV_of_the_valence_band_top_percent": {"Cu 3d": 73, "O 2p": 15, "W 5d": 3, "the rest": 8}, "shares_within_0.3_eV_of_the_conduction_band_bottom_percent": {"W 5d": 55, "O 2p": 21, "Cu 3d": 6, "the rest": 18}, "shares_of_the_highest_filled_state_percent": {"Cu 3d": 75, "O 2p": 15, "W 5d": 2, "the rest": 7}, "shares_of_the_lowest_empty_state_percent": {"W 5d": 57, "O 2p": 18, "Cu 3d": 5, "the rest": 20}}, "structure": {"cell": {"a": 5.861, "b": 7.892, "c": 8.141, "alpha": 110.18, "beta": 95.09, "gamma": 92.99}, "sites": [["Cu", "1a", 0, 0, 0], ["Cu", "1b", 0, 0, 0.5], ["Cu", "2i", 0.1282, 0.3615, 0.0479], ["Cu", "2i", 0.1429, 0.2423, 0.3368], ["Cu", "2i", 0.2193, 0.7041, 0.4013], ["W", "2i", 0.3476, 0.6381, 0.7748], ["W", "2i", 0.4913, 0.0719, 0.82], ["O", "2i", 0.1342, 0.6644, 0.6026], ["O", "2i", 0.1391, 0.5417, 0.8756], ["O", "2i", 0.2494, 0.0651, 0.6695], ["O", "2i", 0.28, 0.8217, 0.2473], ["O", "2i", 0.2921, 0.9226, 0.9488], ["O", "2i", 0.4196, 0.287, 0.0085], ["O", "2i", 0.4341, 0.1735, 0.2867], ["O", "2i", 0.4892, 0.4537, 0.6582]], "relaxed_in": "r²SCAN", "starting_structure": "a calculated one from the Materials Project"}, "ground_state": {"method": "r²SCAN", "program": "our DFT code", "energy_above_hull_meV_per_atom": 54, "magnetic_order": "none"}, "notes_on_the_results": {"notes": ["The remaining notes are on the crystal's structure and ground state.", "The crystal's relaxation began in space group P1 with 28 atoms in the primitive cell, and ended within 0.03 Å of the higher symmetry of space group P-1.", "Learned potentials relaxed some other structures of this formula and put them higher, and DFT didn't calculate them, so one may still be lower."]}, "run_times": {"this_property": ["Our DFT code, r²SCAN single point with density of states (28 atoms, 80 k-points, 640-point k-mesh for the density of states): 90 s on 16 vCPUs (AMD EPYC)."]}}